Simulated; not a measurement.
{"formula": "Zn2SiO4", "space_group": "I-42d", "property": "point defect", "of": {"defect": "Cl on O's site"}, "method": {"name": "HSE06 supercell at one k-point, with the atoms held where r²SCAN left them after a search in PBEsol, and corrected for its size", "program": "VASP 6.6.1, with our DFT code for the band gap and the permittivities, and pydefect 0.10.1 for the correction", "known_error": "Twenty donors' levels were 0.13 eV from measured ones on average, but the eight deeper than 0.1 eV were 0.3 off and the worst 1.2."}, "notes": ["Charges from +1 to −1 were calculated, in a supercell of 56 atoms whose images lie 9.5 Å apart. There, at one mean-value k-point, away from Γ, VASP relaxed nine defect structures with PBEsol, and then, with r²SCAN, the best at each charge that the defect held. A relaxation stops, often at its first step in the second functional, once it is predicted to gain under 4 meV more in the first or 8 meV in the second, and that gain is counted. One that runs out of steps may have up to 50 meV left. The size correction (after Kumagai and Oba) uses a static permittivity of 8.8 to 9.0 by axis.", "Only the nearest neighbours are listed, so longer bonds may be left out.", "The remaining notes are on the crystal's structure and ground state.", "The measured crystal that matches it was made under high pressure, and may be only metastable at normal pressure.", "A real form can lie above another if it is made at high pressure or temperature. DFT can also misrank two forms, as r²SCAN puts rutile above anatase, and hcp Co above bcc.", "The gap in r²SCAN is typically 20 to 30% too narrow, by our tests."], "caution": "Some of these results are doubtful; see the notes after them.", "structure": {"cell": {"a": 7.013, "c": 6.441}, "sites": [["Zn", "8d", 0.3438, 0.25, 0.125], ["Si", "4a", 0, 0, 0], ["O", "16e", 0.0151, 0.693, 0.3921]], "relaxed_in": "r²SCAN", "starting_structure": "a measured one from the Crystallography Open Database"}, "values": {"host_band_gap_eV": 4.74, "stable_charges": [1, 0], "transition_levels": [{"charges": "+1/0", "above_valence_band_eV": 4.67, "below_conduction_band_eV": 0.06, "kind": "shallow donor"}]}, "ground_state": {"method": "r²SCAN", "program": "our DFT code", "energy_above_hull_meV_per_atom": 16, "magnetic_order": "none"}, "notes_on_the_results": {"notes": ["VASP then ran HSE06 on two of the defect's structures and on the perfect cell, with the atoms held. Those are the states that were stable in r²SCAN or might become so, and the hybrid hasn't tested any other charge. The valence-band top is the perfect cell's highest level, moved by r²SCAN's step from its k-point to the true top, and the gap of 4.7 eV is HSE06's by our DFT code.", "As the Fermi level rises through the gap, the defect's charge goes from +1 to 0. (+1/0) is shallow: no deeper state of its electron was found, and a hydrogen-like model with a calculated band mass of 0.36 free-electron masses binds it by roughly 0.061 eV. No negative state was found to be stable in the gap.", "Counting from the valence-band top, the study from r²SCAN's energies, in the same gap, has (+1/0) shallow, about 0.061 eV from the conduction-band bottom by a hydrogen-like model.", "At a charge of +1, it has 1 Si at 2.13 Å and 2 Zn at 2.36 to 2.39 Å, where O had 1 Si at 1.64 Å and 2 Zn at 1.96 Å.", "In HSE06 some of the charge is in a band at a charge of 0, so that state is left out.", "At a charge of −1 the extra electrons spread widely from each of the search's usual starting structures that settled in PBEsol, whose conduction band lies too low. So four distorted starting structures were relaxed again at a k-point where that band lies 1.07 eV higher. The lowest structure that kept those electrons localised was relaxed in r²SCAN at the usual k-point, and kept them there too.", "These further numbers aren't settled. A state at a charge of 0 isn't counted, since some of the charge is in a band. If it is counted, then by HSE06's own states, at +1 and 0, (+1/0) lies 0.38 eV inside the conduction band. The energy of so spread an electron depends on the cell. At its one k-point, the perfect crystal's lowest empty level lies 0.81 eV above the conduction-band bottom, and the electron gains up to 0.21 eV by exchange with itself.", "A shallow level's depth isn't the hybrid's own, since the model takes its mass and permittivity from the study in r²SCAN. HSE06 often makes so wide a gap too narrow, by a few tenths of an eV or, in the widest, by over 2 eV, so levels may lie further from one edge or both than is given, and one just inside the true gap may be missed.", "The remaining notes are on the crystal's structure and ground state.", "The crystal lies 16 meV per atom above another structure of this formula, a measured one (COD 9007627) in space group R-3."]}, "run_times": {"this_property": ["Our DFT code, r²SCAN single point (14 atoms, 4×4×4 k-mesh): 8 s on 4 vCPUs (AMD EPYC).", "Our DFT code, HSE06 single point with band energies (14 atoms, 32 k-points, bands at 1 k-point): 18 s on 16 vCPUs (AMD EPYC).", "Our DFT code, r²SCAN single point with band energies (14 atoms, 5×5×5 k-mesh, bands at 4 k-points): 11 s on 4 vCPUs (AMD EPYC).", "Our DFT code, r²SCAN DFPT Γ-point phonons, permittivity and Born charges with their ground state (14 atoms, 4×4×4 k-mesh, further k-points of its own for the field's response): 22 s on 16 vCPUs (AMD EPYC).", "pydefect, finite-size charge corrections, 10 runs: 2 to 3 s each on 4 vCPUs, summing to 25 s.", "Its runs, timed or not, include those on the perfect crystal, and the semilocal search for the defect's structures."]}}